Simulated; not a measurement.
{"formula": "Ni(CO3)(O2)", "space_group": "P1", "property": "relaxed structure and formation energy", "method": {"name": "r²SCAN+U+rVV10 (U = 2.4 eV on Ni)", "program": "dft", "known_error": "On layered crystals in our tests, it missed measured formation enthalpies by 0.08 eV per atom and volumes by 1.9% on average. Its competing phases and elements may have used any of our builds. Put on one zero, their energies agreed within 0.13 meV per atom in nine of ten, but about one magnetic run in fifty ended in another state."}, "notes": ["The hull is built from a list of measured and predicted phases of these elements, in the same method. Most of those were relaxed by a learned potential and then loosely by DFT, which in a few left the potential's cell as it was.", "The energies of the metals with a U, and of O₂, F₂ and Cl₂, each have a shift that is fitted to measured formation enthalpies.", "A label such as O1 counts that element's sites, in the structure's order.", "The formation energy is relative to Ni's fitted energy, graphite and O₂'s fitted energy.", "Our list of phases has no other structure of this formula, so none was compared.", "Its gap is called direct or indirect in the zone of the magnetic cell, which is twice as large as the crystal's primitive cell and folds its bands.", "In our tests on oxides, the gap in r²SCAN with a U missed measured ones by 0.5 eV on average, and was about as often too wide as too narrow.", "r²SCAN+U+rVV10 can choose the wrong magnetic order, or give one to a crystal that really has none."], "caution": "Some of these results are doubtful; see the notes after them.", "structure": {"cell": {"a": 3.1, "b": 4.473, "c": 5.8, "alpha": 80.76, "beta": 82.14, "gamma": 86.7}, "sites": [["Ni", "1a", 0, 0, 0], ["C", "1a", 0.5798, 0.433, 0.096], ["O", "1a", 0.0431, 0.7013, 0.5702], ["O", "1a", 0.1497, 0.9183, 0.6466], ["O", "1a", 0.4975, 0.31, 0.9164], ["O", "1a", 0.492, 0.7194, 0.0993], ["O", "1a", 0.782, 0.2736, 0.2485]], "relaxed_in": "r²SCAN+U+rVV10 (U = 2.4 eV on Ni)", "before_relaxation": {"source": "a calculated one from the Alexandria database", "space_group": "P1", "cell": {"a": 3.168, "b": 4.58, "c": 6.43, "alpha": 79.46, "beta": 81.12, "gamma": 86.84}, "sites": [["Ni", "1a", 0, 0, 0], ["C", "1a", 0.5811, 0.4343, 0.0649], ["O", "1a", 0.0762, 0.7216, 0.5314], ["O", "1a", 0.1497, 0.9338, 0.6127], ["O", "1a", 0.4993, 0.3053, 0.9084], ["O", "1a", 0.4992, 0.7196, 0.058], ["O", "1a", 0.7789, 0.2826, 0.2081]]}}, "values": {"formation_energy_eV_per_atom": -0.924, "energy_above_hull_meV_per_atom": 144, "band_gap_eV": 1.84, "gap_is_direct": false, "least_direct_gap_eV": 1.92, "density_g_per_cm3": 3.18, "volume_Å3_per_atom": 11.23, "magnetic_order": "antiferromagnetic", "kind_of_order_is_decided_in_this_method": true, "net_moment_μB_per_formula_unit": 0.0, "dimensions_of_bonding": 2, "is_polar": true, "nearest_neighbours_Å": {"O–O": 1.21, "C–O": 1.26, "Ni–O": 2.01}, "neighbours": {"Ni": "6 O at 2.01 to 2.12 Å [NiO₆ octahedron, angles 64 to 111°]", "C": "3 O (1 at 1.26, 1 at 1.30 and 1 at 1.31 Å)", "O1": "1 O at 1.21 Å", "O2": "1 O at 1.21 Å and 1 Ni at 2.12 Å (O–O–Ni 126°)", "O3 and O4": "1 C at 1.30 to 1.31 Å and 2 Ni at 2.01 to 2.09 Å", "O5": "1 C at 1.26 Å and 1 Ni at 2.06 Å (C–O–Ni 88°)"}, "shortest_distances_of_other_pairs_Å": {"Ni–C": 2.37, "Ni–Ni": 3.1}, "lowest_mixture_of_other_formulas": [{"formula": "NiCO3", "space_group": "R-3c", "share_of_atoms": 0.714, "formation_energy_eV_per_atom": -1.495, "structure_is_from": "the Materials Project"}, {"formula": "O2", "share_of_atoms": 0.286}], "energy_above_that_mixture_meV_per_atom": 144}, "notes_on_the_results": {"notes": ["A learned potential took the first steps in at least one of the crystal's relaxations, and DFT finished the one that gave this structure. No distortion of lower symmetry was looked for, except any that an order of spins or orbitals brings, so the crystal may be unstable against one.", "The strongest bonds, judged by their lengths, form layers, and the shortest contact between those is O–O at 2.88 Å.", "The crystal holds O₂ or O₃ units that are hardly reduced. They gain from oxygen's fitted energy without having reacted, so it looks more stable than it is.", "Occupations of the d shells' natural orbitals, out of 1 for each spin, with U = 2.4 eV on Ni: Ni, majority 1.00 × 2, 0.99 × 2, 0.98 and minority 1.00 × 3, 0.16, 0.14."]}, "run_times": {"relaxation_and_ground_state": ["The learned potential PET-OMat, first guess at the structure, which DFT may not use (7 atoms): 10 s on 4 vCPUs (Intel Xeon).", "r²SCAN+U+rVV10 single point, 97 runs: from 9 s (7 atoms, 84 k-points, light settings) to 2.6 min (14 atoms, 288 k-points, spin-polarised) on 4 vCPUs, summing to 58 min.", "r²SCAN+U+rVV10 single point, 25 runs (spin-polarised): from 6 s (14 atoms, 45 k-points, light settings) to 49 s (14 atoms, 273 k-points) on 16 vCPUs, summing to 5.1 min.", "r²SCAN+U+rVV10 relaxation, 11 runs (spin-polarised): from 12 s (7 atoms, 112 k-points, 2 steps) to 73 s (14 atoms, 240 k-points, 7 steps) on 16 vCPUs, summing to 5.8 min.", "r²SCAN+U+rVV10 relaxation, 5 runs (spin-polarised): from 67 s (14 atoms, 72 k-points, 2 steps) to 2.1 min (14 atoms, 72 k-points, 9 steps) on 4 vCPUs (Intel Xeon), summing to 8.3 min.", "r²SCAN+U+rVV10 single point with band energies (14 atoms, 273 k-points, bands at 240 k-points, spin-polarised): 82 s on 16 vCPUs (Intel Xeon).", "r²SCAN+U+rVV10 single point with band energies (14 atoms, 273 k-points, bands at 38 k-points, spin-polarised): 78 s on 4 vCPUs (Intel Xeon).", "Together these used 7.8 vCPU-hours."]}}